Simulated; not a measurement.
{"formula": "Y3Ni2Ag", "space_group": "P4/mmm", "property": "orbital make-up of the electronic states", "method": {"name": "r²SCAN, with Löwdin's projections of the states", "program": "our DFT code", "known_error": "In our tests on 61 crystals, our DFT code and VASP agreed within 0.05 eV on a centre and 1 point on a share nine times in ten, but another choice of orbitals often changes a share by 10 to 60% of itself, and typically moves a centre by 0.1 eV, or by 0.3 for an early metal's d and 0.7 for a metal's p."}, "notes": ["Our DFT code projects the states on free atoms' orbitals, made orthogonal by Löwdin's method, and our own script averages over energy, so counts and shares are approximate.", "A shell's centre is the mean energy of the middle 80% of its filled states, over all its element's atoms, and its marks are the means around their 10% and 90% points. Its count includes its share of the bonds, so a formally empty shell has one too.", "Energies are from the Fermi level, and states are counted down to −12 eV, or −17 for Y 4d. A shell may have gaps between its marks, so its centre is a mean and needn't be a level. Weight in a distant band can pull a mark far out, and the centre too.", "Densities of states are of both spins, and are converged to about 5%, except beside narrow peaks and in dips. Those at the Fermi level are averaged over about 0.1 eV, so beside a steep edge they take in its tail.", "The rest of the states lies in shells that aren't named, such as most elements' outer s, or in no orbital, as between the atoms. Most metals' empty p shells aren't projected on, so their neighbours' counts and shares take in part of that weight.", "The d shell of Y is wide enough to take in part of the neighbours' states, so its weight in the filled states and at the Fermi level can be too high."], "structure": {"cell": {"a": 3.422, "c": 10.579}, "sites": [["Y", "1a", 0, 0, 0], ["Y", "2g", 0, 0, 0.3124], ["Ni", "2h", 0.5, 0.5, 0.1593], ["Ag", "1d", 0.5, 0.5, 0.5]], "relaxed_in": "r²SCAN", "starting_structure": "a calculated one from the Alexandria database"}, "values": {"filled_shells": {"Y 4d": {"electrons_per_atom": 2.2, "centre_eV": -2.03, "lower_mark_eV": -4.1, "upper_mark_eV": -0.3}, "Ni 3d": {"electrons_per_atom": 8.9, "centre_eV": -1.83, "lower_mark_eV": -2.4, "upper_mark_eV": -1.1}, "Ag 4d": {"electrons_per_atom": 9.7, "centre_eV": -5.3, "lower_mark_eV": -5.6, "upper_mark_eV": -4.7}}, "states_at_the_fermi_level_per_eV_per_atom": 0.69, "mean_states_per_eV_per_atom_in_ranges_from_the_fermi_level": {"−1.5 to 0 eV": 0.71, "−0.3 to 0 eV": 0.65, "0 to 0.3 eV": 0.71, "0 to 1.5 eV": 0.89}, "shares_at_the_fermi_level_percent": {"Y 4d": 50, "Ni 3d": 24, "Ag 4d": 1, "the rest": 24}, "states_at_the_fermi_level_per_eV_per_atom_of_its_element": {"Y 4d": 0.69, "Ni 3d": 0.49, "Ag 4d": 0.055}}, "ground_state": {"method": "r²SCAN", "program": "our DFT code", "energy_above_hull_meV_per_atom": 43, "magnetic_order": "none"}, "notes_on_the_results": {"notes": ["Within 1.5 eV of the Fermi level the density of states, per eV and atom and averaged over about 0.1 eV, is highest (2.14) at the lower end of that range. Within 1.5 eV of the Fermi level it is lowest (0.28) at the upper end of that range."]}, "run_times": {"this_property": ["Our DFT code, r²SCAN single point with density of states (6 atoms, 400 k-points, 2,527-point k-mesh for the density of states): 30 s on 4 vCPUs (AMD EPYC)."]}}